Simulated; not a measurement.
{"formula": "CaCo2As2", "space_group": "I4/mmm", "property": "shifts of the vibrations at Γ with pressure", "method": {"name": "harmonic modes at Γ, from force constants by displacements in r²SCAN, in cells with 2% less and more volume, with the shape and atoms relaxed, in the same magnetic order", "program": "The DFT code, with our own scripts for the modes and their slopes", "known_error": "In our only test on a metal, Sb, the slope was nearly twice the measured one, while in 14 insulators without moments, half of 62 measured slopes, all under 10 cm⁻¹ per GPa, were met within 0.4."}, "notes": ["A Grüneisen parameter is −d ln ν/d ln V, and a slope is that times the frequency over the bulk modulus, both at zero pressure and 0 K.", "In our tests, two codes' Grüneisen parameters differed by up to 0.15 for lines above 170 cm⁻¹, and mostly by up to 0.4 for those from 90 to 150, and none under 90 was compared. For a line near 90 cm⁻¹ that pressure softens fast, they were −5.9 and −4.4.", "In our tests on 20 non-magnetic metals in r²SCAN, 1.5 times the k-points along each axis changed the highest line's Grüneisen parameter by 3% or less in 18, and by 10 and 14% in the other two.", "The k-points can move a metal's low modes far: in our tests a denser mesh raised one by half in one metal, and made a large imaginary one real in another.", "The remaining notes are on the crystal's structure and ground state.", "r²SCAN puts the magnetic metals Cr, Fe and Co too low in energy beside many of their compounds, so one that has been made can seem unstable, most of all where that element is among its competing phases.", "r²SCAN can give a metal moments that are too large, or that the real one lacks, and can choose the wrong order."], "caution": "Some of these results are doubtful; see the notes after them.", "structure": {"cell": {"a": 4.005, "c": 10.099}, "sites": [["Ca", "2a", 0, 0, 0], ["Co", "4d", 0, 0.5, 0.25], ["As", "4e", 0, 0, 0.3638]], "relaxed_in": "r²SCAN", "starting_structure": "a calculated one from the Materials Project"}, "values": {"highest_mode_slope_cm-1_per_GPa": 4.0, "highest_mode_gruneisen_parameter": 1.29, "least_gruneisen_parameter_of_modes_from_50_cm-1": 1.2, "modes": [{"frequency_cm-1": 122, "symmetry": "Eg", "allowed_in": "Raman", "gruneisen_parameter": 1.2, "slope_cm-1_per_GPa": 1.6, "kinetic_energy_and_motion": "As 58%, Co 42%"}, {"frequency_cm-1": 169, "symmetry": "Eu", "allowed_in": "infrared", "gruneisen_parameter": 2.7, "slope_cm-1_per_GPa": 5.0, "kinetic_energy_and_motion": "Ca 85%"}, {"frequency_cm-1": 174, "symmetry": "B1g", "allowed_in": "Raman", "gruneisen_parameter": 1.58, "slope_cm-1_per_GPa": 3.1, "kinetic_energy_and_motion": "Co 100%"}, {"frequency_cm-1": 175, "symmetry": "A2u", "allowed_in": "infrared", "gruneisen_parameter": 2.37, "slope_cm-1_per_GPa": 4.6, "kinetic_energy_and_motion": "Ca 85%"}, {"frequency_cm-1": 221, "symmetry": "A1g", "allowed_in": "Raman", "gruneisen_parameter": 1.9, "slope_cm-1_per_GPa": 4.7, "kinetic_energy_and_motion": "As 100%"}, {"frequency_cm-1": 245, "symmetry": "A2u", "allowed_in": "infrared", "gruneisen_parameter": 1.31, "slope_cm-1_per_GPa": 3.6, "kinetic_energy_and_motion": "Co 60%, As 37%; stretches Co–As"}, {"frequency_cm-1": 269, "symmetry": "Eu", "allowed_in": "infrared", "gruneisen_parameter": 1.24, "slope_cm-1_per_GPa": 3.7, "kinetic_energy_and_motion": "Co 50%, As 48%; stretches Co–As"}, {"frequency_cm-1": 278, "symmetry": "Eg", "allowed_in": "Raman", "gruneisen_parameter": 1.29, "slope_cm-1_per_GPa": 4.0, "kinetic_energy_and_motion": "Co 58%, As 42%; stretches Co–As"}], "bulk_modulus_GPa": 90, "percent_change_of_axes_for_1_percent_of_volume": {"a": 0.25, "c": 0.51}}, "ground_state": {"method": "r²SCAN", "program": "dft", "energy_above_hull_meV_per_atom": 1, "magnetic_order": "ferromagnetic"}, "notes_on_the_results": {"notes": ["If it's really a metal, free electrons largely hide the infrared lines.", "A separate calculation of its harmonic spectrum, by frozen waves, found no imaginary mode at its own wavevectors."]}, "run_times": {"this_property": ["r²SCAN relaxation in a fixed cell, 7 runs (5 atoms, 1,125 k-points, spin-polarised): from 7 s (1 step) to 12 s (3 steps) on 16 vCPUs (AMD EPYC), summing to 64 s.", "r²SCAN finite-difference Γ-point phonons with their ground state, 3 runs (5 atoms, 1,125 k-points, spin-polarised): 2.3 to 3.1 min each on 16 vCPUs (AMD EPYC), summing to 8.2 min.", "Together these used 2.5 vCPU-hours."]}}